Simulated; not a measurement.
{"formula": "Ge5Te4Se", "space_group": "C2/m", "property": "Bader charges", "method": {"name": "r²SCAN+rVV10, with Bader's analysis of the density", "program": "our DFT code", "known_error": "In our tests on over 100 crystals, our DFT code's and VASP's mean charges of an element differed by 0.01 e in the median, and by about 0.3 e at most, in perchlorates, where our DFT code's match a calculation with all the electrons."}, "notes": ["Sites are numbered by element in the order of the structure's list, and are given only where an element's atoms differ by 0.05 e or more.", "A Bader charge is not an oxidation state: in a salt it's usually smaller, and in an alloy it also counts how the atoms share the space.", "Our own script averages the atoms' charges, and gives any maximum of the density on a bond between two like atoms of a non-metal or metalloid to those atoms.", "The values leave out spin–orbit coupling.", "The remaining notes are on the crystal's structure and ground state.", "With spin–orbit coupling a gap in r²SCAN+rVV10 is usually too narrow, so it needn't be nearer the real one than the gap without."], "caution": "The crystal's structure or ground state is in some doubt; see the notes after the results.", "structure": {"cell": {"a": 13.752, "b": 4.152, "c": 10.154, "beta": 119.47}, "sites": [["Ge", "2a", 0, 0, 0], ["Ge", "4i", 0.1961, 0, 0.7915], ["Ge", "4i", 0.4053, 0, 0.5943], ["Te", "4i", 0.1962, 0, 0.3038], ["Te", "4i", 0.3963, 0, 0.0964], ["Se", "2c", 0, 0, 0.5]], "relaxed_in": "r²SCAN+rVV10", "starting_structure": "a calculated one from the Alexandria database"}, "values": {"mean_charges_e": {"Ge": 0.48, "Te": -0.42, "Se": -0.68}, "charges_of_unlike_sites_e": {"Ge1": 0.41, "Ge2": 0.47, "Ge3": 0.52}, "mean_basin_volumes_Å3": {"Ge": 19.6, "Te": 31.8, "Se": 27.2}}, "ground_state": {"method": "r²SCAN+rVV10", "program": "our DFT code", "energy_above_hull_meV_per_atom": 61, "magnetic_order": "none"}, "notes_on_the_results": {"notes": ["The remaining notes are on the crystal's structure and ground state.", "In r²SCAN+rVV10, a gap as narrow as this crystal's is often half the real one, or less."]}, "run_times": {"this_property": ["Our DFT code, r²SCAN+rVV10 single point with Bader charges (10 atoms, 144 k-points): 26 s on 4 vCPUs (AMD EPYC)."]}}